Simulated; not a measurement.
{"material": "amorphous Lu₀.₉Si₀.₁O₁.₅₅ on Ge", "family": "amorphous insulators on silicon, germanium and other cubic channels", "design": {"channel": "Ge", "host": "Lu", "guest": "Si", "share": 0.1, "nitrogen": 0}, "what": "one cell of amorphous Lu₀.₉Si₀.₁O₁.₅₅", "formula": "Lu36O62Si4", "method": "Quenched from the melt with the learned potential PET-MAD, which also gave the vibrations, and relaxed with its cell in r²SCAN (our DFT code). The gap with vibrations is from one snapshot, so its difference from the gap at rest is noisy. A gap is at Γ. It passes over one filled level for every 20 anions, and up to as many empty ones that are spread over fewer than ten atoms. The optical permittivity is from r²SCAN in VASP.", "check_against_measurements": {"summary": "This method failed its check, against internal photoemission from one group on 12 channels and photoemission from seven groups on silicon. Between channels, a change in the insulator's conduction edge over the channel's valence edge was 0.68 eV off (root mean square), where 0.5 was allowed and predicting no change gives 0.70. A change of insulator was 0.69 eV off for electrons, against 0.64, and 0.87 for holes, against 0.92. Without silica, both were about twice as far off as predicting no change. Against internal photoemission, the conduction edges of insulators other than silica lay 0.5 eV too low on silicon, on average, and 0.5 eV too high on germanium. Barriers for holes were 0.7 eV too high on average, and Al₂O₃'s and HfO₂'s on silicon 0.9 to 2.3 eV too high. Nine of the alloy channels weren't compared, SiGe among them. The channel's gap, which the barrier for electrons subtracts, is unchecked, as are the density, the permittivity and the bonds.", "properties": {}}, "caveats": ["By our own rule, a cell is partly crystallised if its cations' strongest Bragg peak is over half a perfect crystal's. Glassy ones have 0.15 to 0.4 of it, and some lie between.", "The hybrid's gaps of these glasses can miss those of real films by about 2 eV either way. Silica's is 9.9 eV against a measured 8.9 (Afanas'ev and Stesmans, 2000)."], "quench_ps": 13.8, "partly_crystallised": false, "density_g_cm3": 8.602, "optical_permittivity_zz": 3.502, "gap_ev": {"r2scan": 3.885, "hse06": 5.051, "dielectric_dependent_pbe0": 6.116, "dielectric_dependent_pbe0_with_vibrations": 5.913}, "cations": {"Lu": {"anions_around": 6.139, "median_bond_angstrom": 2.234}, "Si": {"anions_around": 4.0, "median_bond_angstrom": 1.634}}, "largest_force_left_ev_angstrom": 0.044, "structure_from_learned_potential": {"lattice_angstrom": [[11.242, 0.0, 0.0], [0.0, 11.242, 0.0], [0.0, 0.0, 11.242]], "sites_fractional": [["O", 0.6195, 0.98, 0.9939], ["O", 0.0064, 0.5129, 0.5966], ["Si", 0.9127, 0.7382, 0.9746], ["O", 0.9972, 0.2946, 0.4956], ["Lu", 0.6891, 0.8664, 0.4887], ["Lu", 0.1192, 0.2274, 0.6488], ["O", 0.5393, 0.2173, 0.1528], ["Lu", 0.7647, 0.7396, 0.7526], ["O", 0.1744, 0.5874, 0.7892], ["O", 0.1641, 0.9456, 0.1589], ["Lu", 0.199, 0.7628, 0.4397], ["O", 0.4164, 0.5688, 0.801], ["Lu", 0.4108, 0.3381, 0.4653], ["O", 0.09, 0.8157, 0.5838], ["O", 0.9902, 0.3008, 0.7764], ["Lu", 0.9602, 0.9475, 0.527], ["Lu", 0.0228, 0.4826, 0.8116], ["Lu", 0.8984, 0.6255, 0.4597], ["O", 0.0095, 0.0716, 0.9232], ["Lu", 0.2027, 0.7574, 0.7169], ["O", 0.6238, 0.8429, 0.6755], ["Lu", 0.5804, 0.534, 0.9143], ["Lu", 0.3973, 0.588, 0.1771], ["Lu", 0.9965, 0.8947, 0.2307], ["O", 0.8387, 0.7668, 0.5718], ["O", 0.3791, 0.9267, 0.9592], ["O", 0.2317, 0.3523, 0.782], ["O", 0.4874, 0.0678, 0.7386], ["O", 0.7637, 0.6529, 0.3305], ["O", 0.588, 0.2602, 0.4552], ["Lu", 0.4891, 0.6898, 0.6376], ["O", 0.2298, 0.471, 0.1851], ["O", 0.4861, 0.5167, 0.5369], ["Lu", 0.7146, 0.2926, 0.132], ["O", 0.407, 0.0084, 0.2182], ["O", 0.0314, 0.7729, 0.0525], ["O", 0.6506, 0.5985, 0.7126], ["O", 0.8133, 0.7136, 0.0779], ["O", 0.2045, 0.3913, 0.5264], ["O", 0.7416, 0.0935, 0.7945], ["Lu", 0.6496, 0.113, 0.6304], ["Lu", 0.3634, 0.3191, 0.1621], ["Lu", 0.5377, 0.1243, 0.3268], ["Lu", 0.0526, 0.379, 0.2002], ["O", 0.2942, 0.1624, 0.5947], ["O", 0.8493, 0.3641, 0.2523], ["O", 0.0278, 0.0493, 0.6782], ["Lu", 0.2251, 0.0686, 0.2904], ["O", 0.3428, 0.216, 0.9838], ["Lu", 0.5201, 0.8997, 0.8342], ["Lu", 0.3704, 0.214, 0.7779], ["O", 0.0456, 0.4908, 0.3694], ["O", 0.3025, 0.921, 0.4254], ["O", 0.6813, 0.4709, 0.0784], ["O", 0.6632, 0.3875, 0.8293], ["O", 0.8306, 0.97, 0.1422], ["O", 0.6111, 0.7366, 0.915], ["O", 0.2615, 0.6706, 0.0405], ["Lu", 0.7981, 0.2949, 0.4389], ["Lu", 0.3779, 0.995, 0.586], ["O", 0.1971, 0.1149, 0.8082], ["O", 0.3769, 0.841, 0.7065], ["O", 0.9133, 0.6326, 0.8731], ["Lu", 0.2713, 0.5076, 0.9378], ["O", 0.8417, 0.9156, 0.3574], ["O", 0.7847, 0.0223, 0.5476], ["Si", 0.7641, 0.9981, 0.2675], ["O", 0.8152, 0.2185, 0.001], ["Lu", 0.8124, 0.5524, 0.1798], ["Lu", 0.6282, 0.4224, 0.642], ["O", 0.163, 0.2213, 0.1614], ["Si", 0.0837, 0.0223, 0.8094], ["O", 0.5404, 0.7427, 0.4541], ["O", 0.0366, 0.7358, 0.3315], ["O", 0.5374, 0.0067, 0.4856], ["O", 0.7522, 0.2744, 0.6269], ["Lu", 0.3096, 0.4875, 0.6658], ["O", 0.9869, 0.5388, 0.1313], ["O", 0.4624, 0.453, 0.2984], ["Lu", 0.2165, 0.8537, 0.0075], ["O", 0.3598, 0.2145, 0.3307], ["Lu", 0.4589, 0.0711, 0.0495], ["O", 0.7429, 0.1389, 0.2937], ["O", 0.5351, 0.7142, 0.1939], ["O", 0.0628, 0.0049, 0.3745], ["O", 0.4518, 0.3368, 0.6624], ["O", 0.6323, 0.9355, 0.269], ["Lu", 0.8142, 0.0324, 0.9538], ["Lu", 0.8063, 0.2673, 0.8137], ["Lu", 0.1425, 0.2251, 0.9633], ["Lu", 0.446, 0.8439, 0.3133], ["O", 0.2986, 0.7123, 0.2845], ["Lu", 0.1288, 0.6403, 0.1849], ["O", 0.1302, 0.8889, 0.8374], ["O", 0.1046, 0.4081, 0.9772], ["O", 0.8564, 0.8486, 0.897], ["O", 0.2903, 0.6601, 0.5739], ["Si", 0.0652, 0.4247, 0.4958], ["Lu", 0.5964, 0.5699, 0.3865], ["O", 0.7438, 0.4755, 0.4807], ["Lu", 0.6544, 0.8127, 0.0852], ["O", 0.4309, 0.4661, 0.0315]]}, "structure_after_r2scan": {"lattice_angstrom": [[11.076, 0.05, 0.006], [0.05, 11.542, 0.43], [0.006, 0.43, 11.195]], "sites_fractional": [["O", 0.6195, 0.9659, 0.9958], ["O", 0.0119, 0.5181, 0.5854], ["Si", 0.9178, 0.7345, 0.9739], ["O", 0.999, 0.3093, 0.4964], ["Lu", 0.6812, 0.8818, 0.4978], ["Lu", 0.1196, 0.2331, 0.6447], ["O", 0.5381, 0.2174, 0.1415], ["Lu", 0.7694, 0.7404, 0.7541], ["O", 0.1756, 0.5786, 0.7841], ["O", 0.1654, 0.9466, 0.161], ["Lu", 0.1973, 0.7696, 0.4429], ["O", 0.417, 0.5589, 0.8031], ["Lu", 0.4166, 0.3372, 0.457], ["O", 0.0854, 0.8187, 0.586], ["O", 0.9928, 0.2985, 0.7875], ["Lu", 0.9591, 0.9542, 0.5288], ["Lu", 0.0217, 0.4809, 0.8074], ["Lu", 0.8945, 0.6391, 0.4576], ["O", 0.0093, 0.0623, 0.9211], ["Lu", 0.1962, 0.7547, 0.723], ["O", 0.6206, 0.8413, 0.6842], ["Lu", 0.5847, 0.5313, 0.9203], ["Lu", 0.3953, 0.5851, 0.1834], ["Lu", 0.9965, 0.8941, 0.2335], ["O", 0.834, 0.7688, 0.5719], ["O", 0.3768, 0.9302, 0.9685], ["O", 0.2261, 0.3419, 0.7662], ["O", 0.484, 0.0628, 0.7392], ["O", 0.767, 0.6563, 0.3162], ["O", 0.5994, 0.2564, 0.4408], ["Lu", 0.4876, 0.6941, 0.6475], ["O", 0.231, 0.4654, 0.185], ["O", 0.4873, 0.5308, 0.5484], ["Lu", 0.7208, 0.2826, 0.129], ["O", 0.4072, 0.0148, 0.218], ["O", 0.0271, 0.7741, 0.0621], ["O", 0.6565, 0.6014, 0.7257], ["O", 0.81, 0.6936, 0.0652], ["O", 0.2114, 0.4034, 0.5142], ["O", 0.7356, 0.0972, 0.7969], ["Lu", 0.6459, 0.1233, 0.6279], ["Lu", 0.3611, 0.3104, 0.1447], ["Lu", 0.5387, 0.1246, 0.324], ["Lu", 0.0581, 0.375, 0.1834], ["O", 0.2936, 0.1661, 0.5882], ["O", 0.8555, 0.3543, 0.2508], ["O", 0.0309, 0.053, 0.6743], ["Lu", 0.2254, 0.0688, 0.2835], ["O", 0.3453, 0.2145, 0.9737], ["Lu", 0.5152, 0.8935, 0.842], ["Lu", 0.3722, 0.2106, 0.7716], ["O", 0.0425, 0.4994, 0.3536], ["O", 0.3054, 0.9207, 0.4271], ["O", 0.6869, 0.464, 0.0802], ["O", 0.6677, 0.3862, 0.8388], ["O", 0.822, 0.9448, 0.1411], ["O", 0.5971, 0.7291, 0.9293], ["O", 0.2569, 0.6722, 0.0418], ["Lu", 0.7959, 0.3145, 0.4435], ["Lu", 0.3715, 0.9975, 0.5891], ["O", 0.1999, 0.1104, 0.8074], ["O", 0.3713, 0.8386, 0.7159], ["O", 0.9323, 0.6416, 0.8688], ["Lu", 0.2697, 0.5207, 0.9458], ["O", 0.841, 0.9192, 0.3641], ["O", 0.7823, 0.0287, 0.5532], ["Si", 0.7578, 0.9877, 0.2617], ["O", 0.8181, 0.2013, 0.004], ["Lu", 0.8148, 0.5388, 0.1842], ["Lu", 0.63, 0.4334, 0.6516], ["O", 0.1672, 0.2198, 0.1508], ["Si", 0.086, 0.0206, 0.808], ["O", 0.5396, 0.7554, 0.4618], ["O", 0.0329, 0.7358, 0.3379], ["O", 0.5345, 0.0179, 0.4944], ["O", 0.7489, 0.2834, 0.6301], ["Lu", 0.3132, 0.4882, 0.6612], ["O", 0.9892, 0.5374, 0.118], ["O", 0.4717, 0.4658, 0.3143], ["Lu", 0.2134, 0.8549, 0.0141], ["O", 0.362, 0.2185, 0.3262], ["Lu", 0.4648, 0.0695, 0.0449], ["O", 0.7392, 0.1254, 0.2696], ["O", 0.5329, 0.7083, 0.2109], ["O", 0.0645, 0.0022, 0.3718], ["O", 0.4621, 0.3314, 0.6537], ["O", 0.625, 0.9295, 0.2799], ["Lu", 0.8131, 0.0219, 0.9523], ["Lu", 0.8053, 0.2625, 0.817], ["Lu", 0.1381, 0.2257, 0.9471], ["Lu", 0.4409, 0.8431, 0.3103], ["O", 0.2921, 0.7103, 0.2865], ["Lu", 0.1203, 0.6325, 0.1993], ["O", 0.1316, 0.8876, 0.8372], ["O", 0.1098, 0.405, 0.9743], ["O", 0.8565, 0.8463, 0.8945], ["O", 0.2901, 0.6693, 0.5805], ["Si", 0.0691, 0.4355, 0.4849], ["Lu", 0.5928, 0.5909, 0.3898], ["O", 0.7442, 0.4861, 0.4816], ["Lu", 0.658, 0.7976, 0.0923], ["O", 0.4314, 0.4685, 0.0402]]}, "run_times": ["r²SCAN and HSE06 on the channel's crystal in our DFT code (8 atoms): 44 s on 16 vCPUs (Intel Xeon).", "melt, quench and vibrations of the glass with PET-MAD, 6 runs (102 atoms): 2,100 to 2,197 s each on 4 vCPUs (AMD EPYC).", "r²SCAN relaxation of the glass in our DFT code, 6 runs (102 atoms): 210 to 1,377 s each on 16 vCPUs (AMD EPYC, Intel Xeon).", "levels of the glass in our DFT code, once with HSE06 and twice with dielectric-dependent PBE0, 6 runs (102 atoms): 785 to 1,165 s each on 16 vCPUs (AMD EPYC, Intel Xeon).", "melt and quench of the insulator on the channel with PET-MAD, 10 runs (229 atoms): 571 to 1,456 s each on 16 vCPUs (AMD EPYC, Intel Xeon).", "r²SCAN relaxation of the stack in our DFT code, 10 runs (229 atoms): 419 to 1,132 s each on 16 vCPUs (Intel Xeon)."]}